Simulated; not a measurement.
{"formula": "SrAuAl2", "space_group": "Cmcm", "property": "relaxed structure and formation energy", "method": {"name": "r²SCAN", "program": "our DFT code", "known_error": "On alloys and other crystals with few anions or none in our tests, it missed measured formation enthalpies by 0.05 eV per atom and volumes by 1.5% on average. Its competing phases and elements may have used any of our builds. Put on one zero, their energies agreed within 0.13 meV per atom in nine of ten, but about one magnetic run in fifty ended in another state."}, "notes": ["A learned potential took the relaxation's first steps, and DFT finished it. No distortion of lower symmetry was looked for, except any that an order of spins or orbitals brings, so the crystal may be unstable against one.", "The values with spin–orbit coupling rest on a further run, with no atom moved. All the others leave it out. In our tests on six compounds, our DFT code and VASP differed by 0.01 eV per atom on average in the coupling's effect on the formation energy.", "The hull is built from a list of measured and predicted phases of these elements, in the same method. Most of those were relaxed by a learned potential and then loosely by DFT, which in a few left the potential's cell as it was.", "In our tests the cohesive energies of 22 transition metals missed by 0.4 eV per atom on average, and a compound carries its elements' errors in proportion.", "The states at the Fermi level are averaged over about 0.1 eV.", "The formation energy is relative to fcc Sr (ferromagnetic in r²SCAN, unlike the real metal; the moments lower that metal by about 8 meV per Sr atom), fcc Au and fcc Al.", "Our list of phases has no other structure of this formula, so none was compared."], "values": {"formation_energy_eV_per_atom": -0.577, "energy_above_hull_meV_per_atom": 16, "cohesive_energy_eV_per_atom": 3.68, "band_gap_eV": 0.0, "states_at_fermi_level_per_eV_per_atom": 0.36, "unenhanced_sommerfeld_coefficient_mJ_per_K2_per_mol_of_atoms": 0.84, "density_g_per_cm3": 6.11, "volume_Å3_per_atom": 22.98, "magnetic_order": "none", "formation_energy_with_spin_orbit_eV_per_atom": -0.603, "band_gap_with_spin_orbit_eV": 0.0, "states_at_fermi_level_with_spin_orbit_per_eV_per_atom": 0.37, "dimensions_of_bonding": 3, "is_polar": false, "nearest_neighbours_Å": {"Au–Al": 2.6, "Sr–Au": 3.2}, "neighbours": {"Sr": "3 Au (1 at 3.20 and 2 at 3.39 Å), 10 Al (4 at 3.42, 2 at 3.52 and 4 at 3.65 Å) and 2 Sr at 3.88 Å", "Au": "6 Al (2 at 2.60 and 4 at 2.63 Å) and 3 Sr (1 at 3.20 and 2 at 3.39 Å)", "Al": "3 Au (1 at 2.60 and 2 at 2.63 Å), 3 Al (1 at 2.79 and 2 at 2.97 Å) and 5 Sr (2 at 3.42, 1 at 3.52 and 2 at 3.65 Å)"}, "lowest_mixture_of_other_formulas": [{"formula": "SrAuAl3", "space_group": "I4mm", "share_of_atoms": 0.625, "formation_energy_eV_per_atom": -0.539, "structure_is_by_analogy": true}, {"formula": "SrAuAl", "space_group": "P2_13", "share_of_atoms": 0.375, "formation_energy_eV_per_atom": -0.682, "structure_is_from": "Alexandria"}], "energy_above_that_mixture_meV_per_atom": 16}, "structure": {"cell": {"a": 4.286, "b": 11.657, "c": 7.36}, "sites": [["Sr", "4c", 0, 0.0523, 0.25], ["Au", "4c", 0, 0.7776, 0.25], ["Al", "8f", 0, 0.3294, 0.0605]], "relaxed_in": "r²SCAN", "before_relaxation": {"source": "a calculated one from the Alexandria database", "space_group": "Cmcm", "cell": {"a": 4.326, "b": 11.633, "c": 7.367}, "sites": [["Sr", "4c", 0, 0.0544, 0.25], ["Au", "4c", 0, 0.7783, 0.25], ["Al", "8f", 0, 0.3339, 0.0595]]}}, "notes_on_the_results": {"notes": ["The relaxed crystal is itself among the listed phases, one from Alexandria.", "No moments survive from a start with parallel spins."]}, "run_times": {"relaxation_and_ground_state": ["The learned potential PET-MAD, first guess at the structure, which DFT may not use (8 atoms): 15 s on 4 vCPUs (AMD EPYC).", "Our DFT code, r²SCAN single point, 4 runs (8 atoms): from 7 s (162 k-points, spin-polarised, light settings) to 19 s (540 k-points) on 4 vCPUs (AMD EPYC), summing to 45 s.", "Our DFT code, r²SCAN relaxation, 2 runs (8 atoms): 10 s (240 k-points, 5 steps) and 16 s (540 k-points, 6 steps) on 16 vCPUs (AMD EPYC).", "Our DFT code, r²SCAN single point with band energies (8 atoms, 240 k-points, bands at 204 k-points): 8 s on 16 vCPUs (AMD EPYC).", "Our DFT code, r²SCAN single point with density of states (8 atoms, 108 k-points, 864-point k-mesh for the density of states): 15 s on 4 vCPUs (AMD EPYC).", "Our DFT code, r²SCAN+SOC single point with density of states (8 atoms, 108 k-points, 864-point k-mesh for the density of states): 19 s on 16 vCPUs (AMD EPYC).", "Together these used 19 vCPU-minutes."]}}